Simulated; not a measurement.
{"material": "amorphous SiO₂/largely crystalline HfO₂ with an oxide layer of 50% La and 50% Na", "family": "dipole layers between amorphous silica and largely crystalline hafnia", "design": {"dopant": "Na", "codopant": "La", "share": 50}, "added_cations_1e14_per_cm2": {"La": 3.63, "Na": 3.63}, "method": "Learned potentials made this structure. NEP89 quenched the two films, and PET-MAD relaxed them, and then, with every mass set to 25 u, melted the middle of the stack at 5000 K, held it at 3200 K for 4.5 ps, cooled it to 1400 K in 9 ps and then to 100 K, and relaxed it. r²SCAN at 500 eV (PAW, Γ point, dipole correction) then relaxed it for up to 12 steps, towards 0.12 eV/Å. Atoms tagged 0 stayed where the potentials put them, and those tagged 2 moved as one body. The undoped stacks' and crystalline oxides' values were calculated beforehand in the DFT code, with the same PAW files. A threshold shift is the vacuum step of a blank, which is the same stack with a layer of HfO₂, less this stack's.", "check_against_measurements": "This method missed its check: for six elements, differences between mean shifts were 0.32 V off, where 0.25 was allowed and predicting no change gives 0.44. That supports a large change's direction, and not its size. The other quantities are unchecked. No measured shift was compared for Na.", "limits": "There is no silicon channel, gate metal or fixed charge, and the layer was put at the interface by hand. The potentials have no explicit long-range electrostatics. PET-MAD's energies favour large dipoles more than r²SCAN's do, so it probably exaggerates differences between layers. The slab's free faces can set its gap. The melt's height is fixed by an assumed volume for each oxide, which the added thickness mostly repeats.", "note": "This is one small glass. Its step scatters from glass to glass by 0.6 to 1.2 V, depending on the layer, so only the mean of many is a prediction. A state's shares are as the DFT code divides it among the atoms, and another division would give other shares.", "zero_of_the_shifts": "The blank only adds HfO₂ to HfO₂, which should shift nothing, yet its vacuum step lies 0.26 ± 0.05 V from that of the stack with no layer, for an unknown cause. So the zero of these shifts is unsure by about that much, and those from the blank were mostly more negative than the measured ones.", "threshold_shift_of_all_cells_V": {"mean": -1.167, "standard_error": 0.083, "cells": 125, "mean_from_the_stack_with_no_layer": -0.897}, "r2SCAN": {"vacuum_step_hafnia_less_silica_eV": -0.789, "slab_gap_eV": 4.07, "highest_filled_state_shares": {"Si": 0.02, "O": 0.95, "Hf": 0.02, "Na": 0.01, "La": 0.01}, "lowest_empty_state_shares": {"Si": 0.08, "O": 0.55, "Hf": 0.02, "Na": 0.07, "La": 0.29}, "threshold_shift_V": -0.905, "largest_force_left_eV_per_angstrom": 0.117, "dopants": {"La": {"effective_coordination_number": 4.61, "oxygen_bond_angstrom": 2.352, "share_of_its_oxygens_on_Si": 0.59, "share_of_its_oxygens_on_Hf": 0.41}, "Na": {"effective_coordination_number": 3.13, "oxygen_bond_angstrom": 2.307, "share_of_its_oxygens_on_Si": 0.79, "share_of_its_oxygens_on_Hf": 0.21}}, "Si_O_Si_bridges": 42, "oxygens_on_one_Si": 12, "O_O_bonds": 0}, "structure_from_the_learned_potentials": {"cell_angstrom": [10.5, 10.5, 29.0], "elements": "Si O O O O O Si O O O O O Si Si O Si O O O Si O O O Si O Si Si Si O O Si Si O Si Si Si O O O Si Si O Si O O Si O O O O O Si O Si O O O O Si O Si O Si O O O O O O O O O O O O O O O Hf Hf O O O O O Hf Hf Hf Hf O O O O O O O Hf O Hf Hf O Hf O Hf Hf O O O O O Hf O O O O O O Hf O O O Hf O O Hf Hf O Hf O O Hf O Hf Hf O Hf O O O O O O Hf Hf O Na O La O La Na O Na La O La O O Na O", "tags": "1101111100111111100001001000011101100010000010000010101010100010111001111112221212212121112122112122222122211121121221121211111222122122111222111111111111111111", "positions_angstrom": [[1.957, 0.777, 13.241], [7.579, 3.602, 14.526], [5.498, 1.942, 7.781], [5.242, 7.328, 11.785], [0.347, 1.043, 13.08], [3.622, 7.966, 9.877], [2.546, 6.895, 9.393], [0.794, 1.855, 19.848], [8.62, 5.064, 6.682], [3.021, 6.167, 7.988], [2.559, 0.588, 11.717], [10.295, 4.767, 10.952], [5.002, 8.413, 10.613], [9.412, 0.201, 13.268], [6.19, 5.822, 13.939], [8.273, 2.182, 15.102], [7.925, 5.651, 11.816], [2.45, 4.68, 5.779], [6.457, 4.384, 8.01], [3.416, 8.642, 6.243], [3.221, 0.674, 7.421], [8.395, 5.819, 9.147], [1.993, 8.897, 7.039], [6.089, 3.212, 6.959], [0.804, 6.368, 13.042], [8.752, 9.887, 7.304], [2.376, 6.126, 6.473], [6.188, 8.374, 7.794], [5.011, 3.895, 5.956], [3.907, 1.643, 9.886], [6.273, 4.526, 14.957], [4.109, 0.866, 11.301], [9.232, 0.253, 6.004], [8.956, 5.762, 10.641], [0.672, 6.083, 11.494], [0.744, 7.982, 7.565], [3.233, 3.182, 7.774], [9.786, 8.64, 7.476], [1.15, 7.702, 9.095], [7.53, 5.58, 7.798], [8.826, 3.444, 6.583], [0.48, 1.343, 7.622], [0.002, 1.269, 6.062], [3.533, 9.895, 5.212], [2.088, 5.965, 10.655], [3.462, 3.5, 6.175], [7.404, 2.807, 6.111], [4.726, 8.61, 7.176], [8.807, 0.345, 8.623], [3.287, 2.171, 5.268], [4.21, 7.563, 14.284], [3.953, 1.818, 8.323], [2.695, 2.215, 13.705], [2.821, 0.724, 5.815], [2.132, 1.648, 16.415], [9.991, 2.781, 5.655], [4.827, 1.947, 12.287], [9.069, 2.975, 8.125], [5.533, 7.248, 13.431], [6.768, 6.92, 7.375], [9.789, 1.638, 8.682], [0.836, 6.633, 6.635], [4.364, 2.236, 13.894], [7.237, 9.408, 7.13], [4.87, 9.952, 11.135], [10.348, 1.71, 10.137], [6.622, 8.401, 13.649], [3.229, 7.18, 5.562], [1.272, 0.677, 5.301], [9.946, 7.112, 10.955], [9.029, 9.778, 12.015], [6.124, 8.432, 9.423], [2.092, 5.349, 16.19], [0.948, 3.559, 18.014], [8.814, 1.69, 20.095], [9.984, 5.264, 23.739], [1.927, 5.27, 23.778], [7.495, 3.522, 21.97], [2.231, 1.965, 18.303], [0.779, 0.015, 23.358], [9.2, 10.475, 17.967], [10.021, 3.514, 21.781], [1.928, 8.764, 23.778], [6.771, 10.235, 18.936], [4.728, 5.276, 23.72], [10.355, 10.477, 19.722], [3.359, 8.769, 22.243], [10.127, 3.566, 19.607], [2.187, 5.31, 18.165], [3.958, 8.761, 20.064], [4.73, 1.775, 23.721], [0.811, 5.273, 19.794], [10.021, 7.016, 21.782], [4.77, 7.021, 21.761], [8.265, 1.309, 13.661], [6.001, 2.066, 19.142], [8.612, 5.272, 22.266], [3.682, 6.937, 18.126], [8.611, 1.772, 22.265], [0.779, 7.017, 23.36], [7.497, 7.024, 21.97], [6.02, 0.024, 23.353], [4.729, 8.773, 23.717], [2.457, 8.71, 18.451], [0.78, 3.516, 23.36], [2.241, 0.016, 21.96], [4.769, 3.519, 21.765], [3.981, 10.36, 18.004], [8.787, 5.354, 20.075], [3.561, 5.272, 20.143], [6.021, 3.523, 23.353], [8.53, 3.543, 18.222], [8.975, 6.945, 17.92], [7.169, 5.274, 23.782], [3.607, 1.738, 20.09], [2.243, 3.519, 21.963], [9.984, 8.772, 23.737], [7.852, 8.743, 18.038], [3.537, 3.608, 18.129], [1.93, 1.765, 23.778], [7.349, 1.632, 16.316], [6.021, 7.024, 23.35], [6.049, 5.022, 19.453], [2.434, 8.838, 16.448], [4.897, 6.839, 19.663], [7.606, 5.423, 18.233], [0.997, 8.727, 20.003], [3.36, 1.768, 22.246], [7.171, 1.775, 23.788], [7.493, 0.025, 21.971], [4.746, 3.536, 19.673], [7.168, 8.775, 23.784], [3.359, 5.271, 22.245], [4.978, 0.18, 19.625], [2.24, 7.019, 21.958], [8.611, 8.774, 22.264], [8.931, 8.754, 20.068], [1.367, 10.493, 18.322], [4.902, 1.01, 14.714], [4.768, 0.022, 21.764], [9.988, 1.766, 23.734], [10.019, 0.012, 21.779], [10.258, 7.046, 19.631], [7.763, 1.56, 18.278], [6.55, 4.994, 16.483], [1.324, 2.984, 10.918], [6.898, 8.895, 16.41], [4.821, 9.594, 15.751], [6.581, 7.334, 18.777], [8.679, 7.769, 13.159], [1.164, 3.435, 15.505], [1.134, 7.133, 18.088], [7.626, 3.309, 12.254], [2.076, 7.151, 14.981], [2.204, 10.024, 14.158], [0.602, 0.1, 16.05], [4.934, 3.654, 14.477], [9.793, 2.189, 15.573], [0.035, 9.938, 10.43], [9.619, 9.575, 14.45]]}, "structure_after_r2SCAN": {"cell_angstrom": [10.5, 10.5, 29.0], "elements": "Si O O O O O Si O O O O O Si Si O Si O O O Si O O O Si O Si Si Si O O Si Si O Si Si Si O O O Si Si O Si O O Si O O O O O Si O Si O O O O Si O Si O Si O O O O O O O O O O O O O O O Hf Hf O O O O O Hf Hf Hf Hf O O O O O O O Hf O Hf Hf O Hf O Hf Hf O O O O O Hf O O O O O O Hf O O O Hf O O Hf Hf O Hf O O Hf O Hf Hf O Hf O O O O O O Hf Hf O Na O La O La Na O Na La O La O O Na O", "tags": "1101111100111111100001001000011101100010000010000010101010100010111001111112221212212121112122112122222122211121121221121211111222122122111222111111111111111111", "positions_angstrom": [[1.864, 0.665, 13.293], [7.412, 3.45, 14.603], [5.498, 1.942, 7.781], [5.239, 7.298, 11.798], [0.259, 0.966, 13.061], [3.622, 7.962, 9.875], [2.546, 6.889, 9.397], [0.473, 1.584, 19.958], [8.62, 5.064, 6.682], [3.021, 6.167, 7.988], [2.498, 0.489, 11.768], [10.314, 4.713, 10.924], [4.996, 8.391, 10.629], [9.297, 0.147, 13.234], [6.092, 5.673, 13.922], [8.087, 2.003, 15.14], [7.934, 5.57, 11.796], [2.45, 4.68, 5.779], [6.457, 4.384, 8.01], [3.416, 8.642, 6.243], [3.221, 0.674, 7.421], [8.399, 5.81, 9.144], [1.993, 8.897, 7.039], [6.089, 3.212, 6.959], [0.782, 6.234, 13.055], [8.752, 9.887, 7.304], [2.376, 6.126, 6.473], [6.188, 8.374, 7.794], [5.011, 3.895, 5.956], [3.885, 1.56, 9.879], [6.122, 4.413, 14.986], [4.035, 0.813, 11.314], [9.232, 0.253, 6.004], [8.974, 5.693, 10.628], [0.683, 6.025, 11.488], [0.744, 7.982, 7.565], [3.233, 3.182, 7.774], [9.786, 8.64, 7.476], [1.15, 7.694, 9.092], [7.53, 5.58, 7.798], [8.826, 3.444, 6.583], [0.48, 1.343, 7.622], [0.002, 1.269, 6.062], [3.533, 9.895, 5.212], [2.104, 5.978, 10.674], [3.462, 3.5, 6.175], [7.404, 2.807, 6.111], [4.726, 8.61, 7.176], [8.807, 0.345, 8.623], [3.287, 2.171, 5.268], [4.156, 7.453, 14.29], [3.953, 1.818, 8.323], [2.556, 2.132, 13.735], [2.821, 0.724, 5.815], [1.914, 1.38, 16.522], [9.991, 2.781, 5.655], [4.7, 1.928, 12.302], [9.069, 2.975, 8.125], [5.498, 7.148, 13.456], [6.768, 6.92, 7.375], [9.789, 1.638, 8.682], [0.836, 6.633, 6.635], [4.23, 2.158, 13.908], [7.237, 9.408, 7.13], [4.844, 9.92, 11.179], [10.323, 1.69, 10.145], [6.625, 8.249, 13.72], [3.229, 7.18, 5.562], [1.272, 0.677, 5.301], [9.955, 7.05, 10.957], [8.958, 9.732, 11.964], [6.115, 8.432, 9.428], [1.829, 5.069, 16.312], [0.631, 3.289, 18.116], [8.486, 1.434, 20.165], [9.664, 4.992, 23.831], [1.607, 4.998, 23.87], [7.175, 3.25, 22.062], [1.92, 1.704, 18.422], [0.459, -0.258, 23.451], [8.886, 10.215, 18.044], [9.701, 3.241, 21.873], [1.608, 8.491, 23.87], [6.488, 9.997, 19.11], [4.408, 5.004, 23.812], [10.03, 10.208, 19.808], [3.039, 8.496, 22.336], [9.798, 3.296, 19.703], [1.874, 5.036, 18.305], [3.622, 8.489, 20.153], [4.41, 1.503, 23.814], [0.486, 4.998, 19.912], [9.701, 6.744, 21.874], [4.45, 6.748, 21.853], [8.129, 1.229, 13.636], [5.653, 1.795, 19.146], [8.292, 4.999, 22.358], [3.376, 6.67, 18.205], [8.291, 1.499, 22.358], [0.459, 6.744, 23.452], [7.177, 6.751, 22.062], [5.7, -0.248, 23.445], [4.409, 8.501, 23.81], [2.14, 8.433, 18.534], [0.46, 3.243, 23.452], [1.921, -0.256, 22.052], [4.449, 3.247, 21.857], [3.689, 10.046, 18.089], [8.463, 5.094, 20.166], [3.239, 5.004, 20.228], [5.701, 3.25, 23.445], [8.208, 3.292, 18.314], [8.657, 6.716, 18.018], [6.849, 5.001, 23.875], [3.291, 1.461, 20.175], [1.923, 3.247, 22.055], [9.664, 8.5, 23.83], [7.507, 8.506, 18.153], [3.219, 3.339, 18.24], [1.61, 1.493, 23.87], [7.16, 1.432, 16.347], [5.701, 6.751, 23.442], [5.715, 4.753, 19.486], [2.082, 8.542, 16.5], [4.576, 6.573, 19.75], [7.305, 5.187, 18.335], [0.685, 8.465, 20.093], [3.04, 1.496, 22.338], [6.851, 1.503, 23.88], [7.173, -0.247, 22.064], [4.443, 3.263, 19.762], [6.848, 8.502, 23.876], [3.039, 4.998, 22.338], [4.664, -0.094, 19.713], [1.92, 6.746, 22.051], [8.291, 8.502, 22.356], [8.616, 8.493, 20.163], [1.064, 10.229, 18.418], [4.774, 0.918, 14.695], [4.448, -0.251, 21.857], [9.668, 1.493, 23.826], [9.699, -0.26, 21.871], [9.938, 6.784, 19.733], [7.449, 1.31, 18.344], [6.331, 4.875, 16.518], [1.067, 2.786, 11.429], [6.479, 8.754, 16.579], [4.484, 9.528, 15.802], [6.276, 7.078, 18.91], [8.647, 7.697, 13.1], [0.952, 3.177, 15.642], [0.828, 6.845, 18.212], [7.45, 3.296, 12.305], [2.064, 6.794, 15.053], [2.09, 9.934, 14.24], [0.374, -0.153, 16.121], [4.761, 3.576, 14.514], [9.608, 1.971, 15.607], [-0.004, 9.931, 10.422], [9.478, 9.51, 14.402]]}, "run_times": ["melt and quench of 2 cells with the learned potential PET-MAD, 64 runs (160 atoms): 2,275 to 6,032 s each on 4 vCPUs (AMD EPYC, Intel Xeon).", "r²SCAN relaxation, 125 runs (160 atoms): 146 to 963 s each on 16 vCPUs (AMD EPYC, Intel Xeon).", "HSE06 single point, 4 runs (160 atoms): 442 to 851 s each on 16 vCPUs (AMD EPYC, Intel Xeon)."]}